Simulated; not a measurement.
{"formula": "BaLa5", "space_group": "P4/mmm", "property": "plasma frequency and Fermi velocity", "method": {"name": "r²SCAN", "program": "The DFT code and BoltzTraP2 26.3.1", "known_error": "In our tests on 28 metals, its plasma frequencies missed the measured ones by 13% in the median and were mostly too high, most of all in the magnets Fe and FeSn, at 1.7 and 2.6 times the measured."}, "notes": ["BoltzTraP2 interpolated the bands from 225 irreducible k-points. The sums over the Fermi surface are at 300 K, without spin–orbit coupling. The plasma frequency is Drude's, unscreened. All electrons are taken to have one mean free path λ, which isn't calculated. Correlations that make electrons heavier are left out.", "These are the figures of the magnetic order that is given, and can change much with that order.", "The remaining notes are on the crystal's structure and ground state.", "r²SCAN can give a metal moments that are too large, or that the real one lacks, and can choose the wrong order."], "caution": "The crystal's structure or ground state is in some doubt; see the notes after the results.", "structure": {"cell": {"a": 3.815, "c": 17.362}, "sites": [["Ba", "1a", 0, 0, 0], ["La", "1d", 0.5, 0.5, 0.5], ["La", "2g", 0, 0, 0.3482], ["La", "2h", 0.5, 0.5, 0.2007]], "relaxed_in": "r²SCAN", "starting_structure": "a calculated one from the Alexandria database"}, "values": {"plasma_frequency_eV": 2.28, "rms_fermi_velocity_1e5_m_per_s": 3.07, "resistivity_times_mean_free_path_1e-16_ohm_m2": 30.9, "lowest_plasma_frequency_eV": 0.98, "highest_plasma_frequency_eV": 2.7, "resistivity_times_mean_free_path_along_best_axis_1e-16_ohm_m2": 22.4, "resistivity_times_mean_free_path_along_worst_axis_1e-16_ohm_m2": 124}, "ground_state": {"method": "r²SCAN", "program": "dft", "energy_above_hull_meV_per_atom": null, "magnetic_order": "antiferromagnetic"}, "notes_on_the_results": {"notes": ["The plasma frequency is 2.70 eV in the ab plane and 0.98 along c, with a root mean square of 2.28. On their own k-mesh, these sums have 0.89 states per eV and atom at the Fermi level.", "The resistivity times λ is 22.4 × 10⁻¹⁶ Ω m² in the ab plane and 124 along c, with a harmonic mean of 30.9.", "The remaining notes are on the crystal's structure and ground state.", "Against the structure on which the magnetic orders were first compared, the lowest one's relaxation strains the crystal by up to 2.8% and shifts atoms by up to 0.11 Å."]}, "run_times": {"this_property": ["r²SCAN single point with band energies, 5 runs (6 atoms, 324 k-points, spin-polarised): from 2.3 min (bands at 44 k-points) to 4.2 min (bands at 320 k-points) on 4 vCPUs (Intel Xeon), summing to 16 min.", "BoltzTraP2, band interpolation and Boltzmann transport, 3 runs (6 atoms): from 6 s (14 bands, 44 irreducible k-points) to 6 s (14 bands, 225 irreducible k-points) on 4 vCPUs (AMD EPYC), summing to 18 s.", "Together these used 64 vCPU-minutes."]}}